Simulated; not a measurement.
{"formula": "BaSbTe2F", "space_group": "P4/nmm", "property": "effective masses", "method": {"name": "r²SCAN+rVV10 without spin–orbit coupling or phonons, as the bare bands' conductivity masses, averaged over each edge's carriers at 300 K", "program": "The DFT code and BoltzTraP2 26.3.1", "known_error": "In our tests on two lead chalcogenides, of whose gaps spin–orbit coupling takes much, masses without it were about four times the measured ones or more."}, "notes": ["A carrier's mass is the harmonic mean over directions.", "The distance to the next band is the least at one k-point, among the states within 0.1 eV of the edge.", "Coordinates of k are in the reciprocal axes of the conventional cell.", "The remaining notes are on the crystal's structure and ground state.", "The ground state's two gaps alone don't show whether spin–orbit coupling has inverted the bands.", "Without spin–orbit coupling, a narrow gap in r²SCAN+rVV10 of a compound of Sb, Te, Hg or Tl can be too wide as well as too narrow.", "With spin–orbit coupling a gap in r²SCAN+rVV10 is usually too narrow, unless the bands are inverted, so it needn't be nearer the real one than the gap without."], "caution": "Some of these results are doubtful; see the notes after them.", "values": {"electron_mass_mₑ": 0.14, "electron_masses_by_direction_mₑ": {"in the ab plane": 0.094, "along c": 11}, "electron_density_of_states_mass_mₑ": 2.0, "effective_density_of_conduction_states_at_300_K_per_cm3": 7.1e+19, "conduction_bottom_at": "near k = (0.47, 0, 0.12)", "distance_to_the_next_conduction_band_eV": 0.0, "hole_mass_mₑ": 0.086, "hole_masses_by_direction_mₑ": {"in the ab plane": 0.057, "along c": 7.6}, "hole_density_of_states_mass_mₑ": 0.58, "effective_density_of_valence_states_at_300_K_per_cm3": 1.1e+19, "valence_top_at": "near k = (0.47, 0, 0.12)", "distance_to_the_next_valence_band_eV": 0.0}, "structure": {"origin_choice": 2, "cell": {"a": 4.387, "c": 15.736}, "sites": [["Ba", "2c", 0.25, 0.25, 0.0946], ["Sb", "2c", 0.25, 0.25, 0.6269], ["Te", "2c", 0.25, 0.25, 0.3991], ["Te", "2c", 0.25, 0.25, 0.8018], ["F", "2a", 0.75, 0.25, 0]], "relaxed_in": "r²SCAN+rVV10", "starting_structure": "a guess, made by putting other elements into a structure that a learned potential had relaxed, and scaling its cell"}, "ground_state": {"method": "r²SCAN+rVV10", "program": "dft", "energy_above_hull_meV_per_atom": 39, "magnetic_order": "none"}, "notes_on_the_results": {"notes": ["Spin–orbit coupling, which is left out, takes much of HSE06's gap, so the real masses may be far from these, and even several times lighter.", "Spin–orbit coupling may invert these bands, which would make these masses false.", "The interpolation failed our checks on a uniform k-mesh of 196 points, so these masses are from one of 484, with any finer points near the band edges.", "A check of the slopes at some points suggests that the interpolation makes the electrons about 13% too heavy."]}, "run_times": {"this_property": ["r²SCAN+rVV10 single point with band energies, 3 runs (10 atoms, 72 k-points): from 7 s (bands at 2 k-points) to 12 s (bands at 30 k-points) on 4 vCPUs (AMD EPYC), summing to 27 s.", "r²SCAN+rVV10 single point with band energies, 11 runs (10 atoms, 72 k-points): from 8 s (bands at 63 k-points) to 24 s (bands at 758 k-points) on 16 vCPUs (AMD EPYC), summing to 3.0 min.", "BoltzTraP2, band interpolation and Boltzmann transport (10 atoms, 8 bands, 606 irreducible k-points): 18 s on 4 vCPUs (AMD EPYC).", "BoltzTraP2, band interpolation and Boltzmann transport (10 atoms, 8 bands, 1,729 irreducible k-points): 71 s on 32 vCPUs (AMD EPYC).", "Together these used 90 vCPU-minutes."]}}